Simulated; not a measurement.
{"formula": "Pd13Ga5", "space_group": "C2/m", "property": "plasma frequency and Fermi velocity", "method": {"name": "r²SCAN", "program": "The DFT code and BoltzTraP2 26.3.1", "known_error": "In our tests on 28 metals, its plasma frequencies missed the measured ones by 13% in the median and were mostly too high, most of all in the magnets Fe and FeSn, at 1.7 and 2.6 times the measured."}, "notes": ["BoltzTraP2 interpolated the bands from 1594 irreducible k-points. The sums over the Fermi surface are at 300 K, without spin–orbit coupling. The plasma frequency is Drude's, unscreened. All electrons are taken to have one mean free path λ, which isn't calculated. Correlations that make electrons heavier are left out."], "values": {"plasma_frequency_eV": 3.62, "rms_fermi_velocity_1e5_m_per_s": 5.66, "resistivity_times_mean_free_path_1e-16_ohm_m2": 22.4, "lowest_plasma_frequency_eV": 2.96, "highest_plasma_frequency_eV": 4.09, "resistivity_times_mean_free_path_along_best_axis_1e-16_ohm_m2": 18.2, "resistivity_times_mean_free_path_along_worst_axis_1e-16_ohm_m2": 31.7}, "structure": {"cell": {"a": 24.304, "b": 4.052, "c": 5.488, "beta": 102.51}, "sites": [["Pd", "2a", 0, 0, 0], ["Pd", "4i", 0.1127, 0, 0.624], ["Pd", "4i", 0.2119, 0, 0.0915], ["Pd", "4i", 0.2247, 0, 0.6097], ["Pd", "4i", 0.3401, 0, 0.6696], ["Pd", "4i", 0.4288, 0, 0.1243], ["Pd", "4i", 0.4554, 0, 0.6509], ["Ga", "2c", 0, 0, 0.5], ["Ga", "4i", 0.1057, 0, 0.147], ["Ga", "4i", 0.3228, 0, 0.1891]], "relaxed_in": "r²SCAN", "starting_structure": "a calculated one from the Materials Project"}, "ground_state": {"method": "r²SCAN", "program": "dft", "energy_above_hull_meV_per_atom": 0, "magnetic_order": "none"}, "notes_on_the_results": {"notes": ["The plasma frequency is 4.09 eV along b, 3.71 at 9° from the normal to the ab plane and 2.96 at 9° from a, with a root mean square of 3.62. On their own k-mesh, these sums have 0.23 states per eV and atom at the Fermi level.", "The resistivity times λ is 18.2 × 10⁻¹⁶ Ω m² along b, 21.1 at 4° from the normal to the ab plane and 31.7 at 4° from a, with a harmonic mean of 22.4."]}, "run_times": {"this_property": ["r²SCAN single point with band energies, 9 runs (18 atoms, 160 k-points): from 22 s (bands at 85 k-points) to 59 s (bands at 531 k-points) on 16 vCPUs (AMD EPYC), summing to 6.7 min.", "BoltzTraP2, band interpolation and Boltzmann transport, 4 runs (18 atoms): from 4 s (8 bands, 85 irreducible k-points) to 13 s (9 bands, 1,594 irreducible k-points) on 4 vCPUs (AMD EPYC), summing to 28 s.", "Together these used 1.8 vCPU-hours."]}}